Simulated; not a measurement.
{"formula": "Mg8PdAu2", "space_group": "C2/m", "property": "electric field gradients and quadrupole couplings", "method": {"name": "r²SCAN", "program": "our DFT code", "known_error": "These runs use's own PAW data, which differ from the ground state's."}, "notes": ["The gradients are for atoms at rest. Vzz is the tensor's principal value of largest size. A coupling is the size of eQVzz/h, for the isotope's tabulated quadrupole moment Q (Stone, IAEA, INDC(NDS)-0833, 2021). A site's number counts its element's sites in the structure's order.", "Spin–orbit coupling is left out, which can move the gradients at and beside Au. In our tests it moved some heavy elements' by next to nothing, and Bi's in Bi₂Se₃ by over half."], "caution": "Some of these results are doubtful; see the notes after them.", "values": {"sites": {"Mg1": {"Vzz_1e21_V_per_m2": 2.38, "asymmetry": 0.29, "isotope": "25Mg", "quadrupole_coupling_size_MHz": 11.5, "highest_NQR_line_MHz": 3.38}, "Mg2": {"Vzz_1e21_V_per_m2": -0.41, "asymmetry": 0.88, "isotope": "25Mg", "quadrupole_coupling_size_MHz": 1.97, "highest_NQR_line_MHz": 0.531}, "Mg3": {"Vzz_1e21_V_per_m2": -0.58, "asymmetry": 0.78, "isotope": "25Mg", "quadrupole_coupling_size_MHz": 2.78, "highest_NQR_line_MHz": 0.764}, "Mg4": {"Vzz_1e21_V_per_m2": 1.13, "asymmetry": 0.27, "isotope": "25Mg", "quadrupole_coupling_size_MHz": 5.45, "highest_NQR_line_MHz": 1.61}, "Pd": {"Vzz_1e21_V_per_m2": -1.97, "asymmetry": 0.44, "isotope": "105Pd", "quadrupole_coupling_size_MHz": 31.5, "highest_NQR_line_MHz": 9.12}, "Au": {"Vzz_1e21_V_per_m2": 8.95, "asymmetry": 0.85, "Vzz_axis": "at 85° to its shortest bond (to Mg)", "isotope": "197Au", "quadrupole_coupling_size_MHz": 118, "highest_NQR_line_MHz": 66.0}}}, "structure": {"cell": {"a": 15.324, "b": 4.591, "c": 6.513, "beta": 112.14}, "sites": [["Mg", "4i", 0.1026, 0, 0.4387], ["Mg", "4i", 0.164, 0, 0.9358], ["Mg", "4i", 0.3109, 0, 0.7325], ["Mg", "4i", 0.4782, 0, 0.2205], ["Pd", "2a", 0, 0, 0], ["Au", "4i", 0.3193, 0, 0.3197]], "relaxed_in": "r²SCAN", "starting_structure": "a calculated one from the Alexandria database"}, "ground_state": {"method": "r²SCAN", "program": "our DFT code", "energy_above_hull_meV_per_atom": 32, "magnetic_order": "none"}, "notes_on_the_results": {"notes": ["At Au, a coarser mesh of k-points changes the gradient by 7%.", "By Löwdin's projections in our DFT code, Au's d orbitals hold 9.83 electrons, and dxy + dx²−y² − (dxz + dyz)/2 − dz² is −0.01, with z along the axis of Vzz. These counts move charge from anions to cations, so they compare only between sites with like neighbours, and to about 0.03 electron. A positive imbalance makes Vzz more positive, but uneven p orbitals, which aren't counted, often outweigh it.", "The gradient at Pd is what is left of large parts that cancel. In our repeats of gradients over 0.3 × 10²¹ V/m² that passed our other checks, our DFT code's and VASP's sizes differed by over a quarter at 3 of 36 sites of Pd.", "The gradient at Au is less sure than the known error says. Those of linear gold(I) were 11 to 38% too small, and those of square-planar gold(III) up to 1.9 mm/s off, most of all where the measured one is near zero.", "At Mg1, Mg2, Mg3, Mg4 and Pd, a coarser mesh of k-points may change the gradient by up to a quarter, or by 0.04 × 10²¹ V/m² where it is small.", "Where the asymmetry is near 1, Vzz's sign and axis say little."]}, "run_times": {"this_property": ["Our DFT code, r²SCAN single point with electric field gradients (11 atoms, 960 k-points): 3.3 min on 4 vCPUs (Intel Xeon).", "Our DFT code, r²SCAN single point with electric field gradients on a coarser k-mesh as a check (11 atoms, 480 k-points): 84 s on 4 vCPUs (Intel Xeon).", "Our DFT code, r²SCAN single point (11 atoms, 432 k-points): 20 s on 16 vCPUs (AMD EPYC).", "Together these used 24 vCPU-minutes."]}}